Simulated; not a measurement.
{"formula": "C6H5O7PSSn2", "space_group": "P-1", "property": "refractive index and optical absorption", "method": {"name": "r²SCAN+rVV10 by independent particles, moved to HSE06's gap, without excitons, local fields, phonons or spin–orbit coupling", "program": "dft", "known_error": "In our tests on 54 crystals with direct gaps over 1.2 eV, it missed the refractive index measured below the gap by 3% on average, while Abbe numbers were about a quarter too high, and absorption near the edge was often only half the measured."}, "notes": ["Local fields would lower the index and the absorption most for light polarised perpendicular to its layers. In our tests on four layered semiconductors, that index less the one within the layers was 0.2 to 0.6 too high, so a large birefringence may be half the real one, and a small one many times too small or of the wrong sign.", "Coordinates of k are in the reciprocal axes of the conventional cell.", "The remaining notes are on the crystal's structure and ground state.", "The gap in r²SCAN+rVV10 is typically 20 to 30% too narrow, by our tests."], "values": {"refractive_index_at_long_wavelengths": 1.85, "electronic_permittivity": 3.41, "refractive_index_at_589_nm": 1.9, "refractive_index_at_589_nm_by_polarisation": {"at 21° from a": 1.77, "at 13° from b": 1.92, "at 28° from c": 2.0}, "birefringence_at_long_wavelengths": 0.199, "birefringence_at_589_nm": 0.231, "abbe_number": 23, "onset_of_direct_absorption_at_1_per_μm_eV": 4.28, "onset_above_band_gap_eV": 0.1, "onset_of_direct_absorption_at_10_per_μm_eV": 4.89, "direct_absorption_at_589_nm_per_μm": 0, "efficiency_of_an_ideal_solar_cell_0.5_μm_thick_by_direct_absorption_percent": 0.0}, "structure": {"cell": {"a": 6.904, "b": 8.318, "c": 9.978, "alpha": 81.28, "beta": 87.04, "gamma": 75.29}, "sites": [["Sn", "2i", 0.1385, 0.1167, 0.3516], ["Sn", "2i", 0.3127, 0.3425, 0.5777], ["H", "2i", 0.0566, 0.6998, 0.4522], ["H", "2i", 0.1578, 0.8957, 0.1313], ["H", "2i", 0.2683, 0.4335, 0.9655], ["H", "2i", 0.2554, 0.0392, 0.9113], ["H", "2i", 0.3757, 0.5744, 0.7479], ["C", "2i", 0.2046, 0.6576, 0.0593], ["C", "2i", 0.2036, 0.8267, 0.0464], ["C", "2i", 0.2664, 0.5654, 0.9531], ["C", "2i", 0.2589, 0.9067, 0.9238], ["C", "2i", 0.3168, 0.8165, 0.8147], ["C", "2i", 0.3239, 0.6457, 0.831], ["P", "2i", 0.3756, 0.9223, 0.6532], ["O", "2i", 0.0586, 0.2973, 0.4867], ["O", "2i", 0.0901, 0.3476, 0.7706], ["O", "2i", 0.1461, 0.3858, 0.1981], ["O", "2i", 0.2112, 0.9316, 0.5522], ["O", "2i", 0.2428, 0.5871, 0.3222], ["O", "2i", 0.3995, 0.0917, 0.6803], ["O", "2i", 0.4218, 0.1812, 0.3972], ["S", "2i", 0.1221, 0.5612, 0.2146]], "relaxed_in": "r²SCAN+rVV10", "starting_structure": "a measured one from the Crystallography Open Database"}, "ground_state": {"method": "r²SCAN+rVV10", "program": "dft", "energy_above_hull_meV_per_atom": 237, "magnetic_order": "none"}, "notes_on_the_results": {"notes": ["Every transition is moved up by 0.72 eV, which makes the least direct gap 4.27 eV, as in HSE06. The band gap in HSE06 is 4.18 eV, and without phonons nothing is absorbed between the two.", "The transition across r²SCAN+rVV10's least direct gap, at the zone-boundary point k = (0, 0.5, 0), is forbidden or nearly so: its Kane energy 2|p|²/m is under 0.01 eV. The first transition at that point whose mean Kane energy is 1 eV or more lies 0.30 eV higher.", "Some polarisation reaches 1 per μm at 4.27 eV, and at 4.46 eV all of them do, a spread of 0.19 eV. The first polarisation lies at 43° from b and the last at 34° from a, 88° apart.", "Up to 11 eV, the mean ε₂, smoothed, has peaks of 4.0 at 5.6 eV and 4.7 at 6.3 eV.", "The onsets share the error of HSE06's gap. In our tests on crystals other than halides to which it gave 4 to 6 eV, HSE06 missed 14 measured band gaps by 0.4 eV on average, nearly always too narrow, and 28 edges of absorption by as much, either way."]}, "run_times": {"this_property": ["HSE06 single point with band energies (44 atoms, 12 k-points, bands at 6 k-points): 46 s on 16 vCPUs (AMD EPYC).", "r²SCAN+rVV10 single point with independent-particle optics, 2 runs (44 atoms, 36 k-points): 33 s (1 k-point for the optics, 72 empty bands) and 7.8 min (122 empty bands) on 16 vCPUs (AMD EPYC).", "Together these used 2.4 vCPU-hours."]}}